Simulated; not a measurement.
{"step": "Si2H6* → 2 SiH3*", "covered_by": "Me-amd*, 4 in the cell, or 2.5 a nm²", "abbreviations": {"Me-amd": "N,N'-dimethylacetamidinate, C4H9N2"}, "face": "Rh(111)", "about": "Part of a network of reactions for the thermal atomic layer deposition of Rh on itself. The slab was cut from the crystal at rev-vdW-DF2's lattice (a = 3.811 Å), and is 6.6 Å thick, with its lowest 50% of atoms held. In rev-vdW-DF2's tests of this slab with Cl, CO and an adatom, a finer k-mesh than the energies' moved an energy of adsorption by up to 0.01 eV (0.6%), a wider cell (where the site was the same) by 0.04 eV (2.1%), and more held layers by 0.06 eV (3.0%), where the percentages are of those energies' mean size. The clean slab has no moment in rev-vdW-DF2, but r²SCAN+rVV10 has a magnetic state that is 3 meV an atom lower, which isn't used.", "method": "Plane-wave PAW DFT in our DFT code. rev-vdW-DF2 made the structures and vibrations, from starts that learned potentials proposed, and r²SCAN+rVV10, optB88-vdW and RPBE are single points on those structures. optB88-vdW is close kin to rev-vdW-DF2, so their agreement shows little. RPBE has no dispersion, so it binds large fragments too weakly, to the slab and to each other. A star marks what is adsorbed. Energies are electronic, with no zero-point energy unless they say so. PET-MAD ran with D3 dispersion. The slab is Rh100, with its lowest 50 atoms held, in a cell of 1.57 nm² by 27.5 Å, with a dipole correction. Its k-mesh is 2×2 shifted for structures and 3×3 for energies, which are extrapolated from a Gaussian smearing of 0.2 eV. Each energy had a search for lower electronic states. rev-vdW-DF2's also tested for a magnet, and the other methods have spin only where it found one. In a bond or a structure the slab's atoms are marked (s) and the layer's (l), and z is from the slab's highest atom under the layer alone. Atoms count as bonded within 1.22 times the sum of their covalent radii plus 0.1 Å, and hollows of different stacking aren't told apart. Wavenumbers are with the slab held still, so by the reduced mass the stretch of a bond to one of its atoms is too low, by up to about half where that atom is much the lighter. The layer is held still too, so the stretch of a heavy atom's bond to one of its light atoms can be several times too low. The layer's copies are spectators, and whatever the equation names is added to them. Every structure has that same count, which stay whole on the slab but are arranged anew, and its energy is taken against the layer alone, as its own search arranged it, which needn't be the lowest way. What is added can squeeze the spectators into the rest of a small cell, which can cost more than on a wide face at this coverage. Only a metal atom that is added, bare or in a complex, may bond to spectators, and not if one of its ligands is their like. Any other bond to one counts as another species, and so as another step. Whether such a layer would form, or last at a process's temperature, isn't tested here. Each reactant and product is at its lowest found, in a cell of its own with the whole layer. But Si2H6* was sought by landing the free molecule, so a lower form may lie behind a barrier. A path may pass through such a form, and the values still count from the given one.", "the_layer_alone_in_rev-vdW-DF2": {"copies_by_their_bonds": {"N to 1 Rh (×2)": 4}}, "search": "The learned potential PET-MAD began 36 scans and 80 guesses with the bonds half made, and refined the lowest. DFT tried 4 of its lowest paths, and a lower one may exist. Moves between sites, of the spectators too, are taken to be faster than the step.", "known_errors": ["Against 15 barriers of small molecules on Ru, Rh, Ir and NiAl, derived from measurements (three are those of functionals that match molecular beams, one of them RPBE), the mean absolute error was 0.41 eV (46% of the mean size) in rev-vdW-DF2, 0.50 (55%) in r²SCAN+rVV10, 0.35 (39%) in optB88-vdW and 0.16 (18%) in RPBE. On average rev-vdW-DF2 put the 7 from the gas 0.56 eV (77%) too low, the 5 splittings on the surface 0.29 eV (31%) too low and the 3 recombinations 0.28 eV (22%) too high. In rev-vdW-DF2, 29 differences between them of over 0.2 eV (0.87 on average) were 58% off, and 86% had the right sign. So rev-vdW-DF2 missed our pass mark (0.2 eV and 25%, with differences under 50% off and 85% right in sign). RPBE met it. Trends between faces are barely tested. No measured case had a halogen, a precursor or a large ligand, or was on Mo or a silicide.", "That check is of clean faces. Among spectators only two values were checked, water's binding among O on Ru and CO's barrier to burning among O on Rh (with 0.44 of a layer, against the measured 0.5), and the mean absolute error was 0.18 eV (20% of the mean size) in rev-vdW-DF2, 0.33 (37%) in r²SCAN+rVV10, 0.18 (21%) in optB88-vdW and 0.27 (30%) in RPBE. These are too few for a pass.", "A lower arrangement may exist. A fragment that is no step's reactant has seldom had such a start.", "Of 161 random states and tops on covered faces, a search twice as long from another seed found one lower by over 0.1 eV for 29 (18%), by 1.12 eV at most, and only a higher one for 25. It found one for 1 of the 2 that had none.", "In 14 random cases with no spin in the narrower cells, VASP's r²SCAN+rVV10 gave the saddles' heights over their two ends within 0.008 eV of this program's on average (1.0% of their mean size), and 0.04 eV at worst."], "outcome": "On the lowest proposed path DFT couldn't converge this step's saddle, so the barrier is only an estimate, which may be too high or too low. The top is no stationary point: DFT relaxed it with its reacting coordinates held where PET-MAD's path was highest, and with springs on any other bond within the adsorbate that was about to part. ", "reaction_energy_eV": {"covered": {"rev-vdW-DF2": -4.47, "r²SCAN+rVV10": -5.26, "optB88-vdW": -4.01, "RPBE": -3.02, "range": "2.24 eV, 53% of their mean size (1.25 eV without RPBE)", "signs": "agree"}}, "in_rev-vdW-DF2": {"apart": {"Si2H6*": "it lies clear of the slab", "SiH3*": "Si to 3 Rh; H to 1 Rh (×2)"}, "at_the_top": {"bonds_to_the_slab_Å": "none, and the nearest contact is 4.07 Å", "own_bonds_Å": {"Si1–H2": 1.5, "Si1–H3": 1.49, "Si1–H4": 1.5, "Si1–Si5": 2.36, "Si5–H6": 1.49, "Si5–H7": 1.49, "Si5–H8": 1.5}, "bader_charge_e": 0.01, "bader_charges_e": {"Si1": 1.91, "H2": -0.65, "H3": -0.65, "H4": -0.65, "Si5": 1.96, "H6": -0.62, "H7": -0.65, "H8": -0.65}, "work_function_eV": {"the_layer_alone": 3.09, "with_it": 3.2}, "wavenumbers_cm-1": "44 47 53 85 107 126 211 380 394 412 610 620 811 885 907 912 922 927 2135 2143 2149 2151 2157 2167", "to_the_nearest_spectators_Å": ["H4–H(l) 2.57", "Si5–H(l) 2.85", "Si5–H(l) 2.92"], "structure_Å": "Si1 0.00 0.00 6.26; H2 -1.13 0.97 6.24; H3 0.31 -0.33 7.68; H4 -0.45 -1.25 5.58; Si5 1.91 0.89 5.19; H6 1.64 1.15 3.74; H7 3.04 -0.08 5.31; H8 2.32 2.16 5.86; H(l) -2.80 -1.58 4.60; H(l) 4.19 1.79 3.73; H(l) 1.45 -1.59 3.72"}}, "notes": ["Some of the clean face's values are from a cell of another width.", "Past the top further bonds part, to give SiH3* + SiH2* + H*, so the path doesn't end at the equation's products.", "In RPBE the reactant lies above the free molecule at this structure, so barriers and rates from that state mean little there."], "doubts": ["Some of these results are doubtful; see the notes after them."], "notes_on_the_results": {"doubts": ["On PET-MAD 36 of 56 starts of Si2H6* broke up, so it may split where it reaches the slab, as most of those starts put it in a ready hole in the layer. Its state is only the lowest that stayed whole."]}, "run_times": ["a search for a fragment's layers with the learned potential PET-MAD (220 atoms): 6,507 s on 16 vCPUs (AMD EPYC).", "anneals by molecular dynamics, and relaxations with a learned potential, and not DFT (160 atoms): 91 s on one shared H100.", "relaxations with a learned potential, and not DFT (160 atoms): 2 s on one shared H100.", "rev-vdW-DF2 relaxation of a slab in our DFT code, 4 runs (160 atoms): 304 to 665 s each on 16 vCPUs (AMD EPYC).", "rev-vdW-DF2 single point on a slab in our DFT code, with a search for lower electronic states, 3 runs (160 atoms): 78 to 1,406 s each on 16 vCPUs (AMD EPYC).", "a search for a fragment's poses with the learned potential PET-MAD (108 atoms): 312 s on 16 vCPUs (AMD EPYC).", "a search for a fragment's poses among spectators with the learned potential PET-MAD (168 atoms): 1,078 s on 16 vCPUs (AMD EPYC).", "a search for a step's saddles with the learned potential PET-MAD (168 atoms): 9,029 s on 16 vCPUs (Intel Xeon).", "rev-vdW-DF2 search for a saddle and its ends in our DFT code, with the learned potential PET-MAD choosing the steps (168 atoms): 6,286 s on 16 vCPUs (AMD EPYC).", "r²SCAN+rVV10 single point on a slab in our DFT code, with a search for lower electronic states, 2 runs (160 to 168 atoms): 547 to 1,441 s each on 16 vCPUs (AMD EPYC, Intel Xeon).", "optB88-vdW single point on a slab in our DFT code, with a search for lower electronic states, 2 runs (160 to 168 atoms): 143 to 402 s each on 16 vCPUs (AMD EPYC, Intel Xeon).", "RPBE single point on a slab in our DFT code, with a search for lower electronic states, 2 runs (160 to 168 atoms): 109 to 369 s each on 16 vCPUs (AMD EPYC, Intel Xeon).", "a run of our DFT code that needed more memory (168 atoms): 610 s on 16 vCPUs (Intel Xeon).", "rev-vdW-DF2 single point on a slab in our DFT code, with a search for lower electronic states (168 atoms): 901 s on 32 vCPUs (Intel Xeon).", "rev-vdW-DF2 force constants of an adsorbate by finite differences in our DFT code, 2 runs (168 atoms): 920 to 1,382 s each on 16 vCPUs (AMD EPYC, Intel Xeon)."]}